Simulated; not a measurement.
{"formula": "CaFeF4", "space_group": "I4/mcm", "property": "lattice thermal conductivity", "of": {"temperature_K": 300}, "method": {"name": "harmonic phonons by finite displacements in r²SCAN+U", "program": "Our DFT code for the forces and phonopy 4.13 for the interpolation, with our own scripts for the force constants and sums", "known_error": "In our tests of r²SCAN, 11 of 136 crystals with a measured structure had an imaginary mode, and in 7 crystals whose lowest mode was at 20i to 73i cm⁻¹, VASP's lay within 9 cm⁻¹ of it."}, "notes": ["Wavevectors q are in the reciprocal axes of the conventional cell.", "The remaining notes are on the crystal's structure and ground state.", "In our tests on five chlorides and bromides, the gap in r²SCAN with a U was up to 1.5 eV too narrow. We have tested no fluoride, whose gap may be several eV too narrow.", "r²SCAN+U can choose the wrong magnetic order, or give one to a crystal that really has none."], "caution": "Some of these results are doubtful; see the notes after them.", "structure": {"cell": {"a": 5.338, "c": 10.679}, "sites": [["Ca", "4a", 0, 0, 0.25], ["Fe", "4d", 0, 0.5, 0], ["F", "16l", 0.1996, 0.6996, 0.1265]], "relaxed_in": "r²SCAN+U (U = 2.5 eV on Fe)", "starting_structure": "a calculated one from the Alexandria database"}, "values": {"conductivity_W_per_m_K": null}, "ground_state": {"method": "r²SCAN+U", "program": "our DFT code", "energy_above_hull_meV_per_atom": 46, "magnetic_order": "antiferromagnetic"}, "notes_on_the_results": {"notes": ["No conductivity was calculated, since the Boltzmann equation needs every phonon to be real.", "There are imaginary modes at 4 of the 4 wavevectors that were calculated. The lowest calculated mode is 74i cm⁻¹ at q = (1/2, 1/2, 0). It has 88% of its kinetic energy on Fe and 11% on F, and moves the atoms mostly perpendicular to c. Fe moves furthest. So the crystal would distort at 0 K, unless zero-point motion prevents it. Heat can make such a structure stable, which harmonic phonons can't show.", "The remaining notes are on the crystal's structure and ground state.", "Learned potentials relaxed some other structures of this formula and put them higher, and DFT didn't calculate them, so one may still be lower."]}, "run_times": {"this_property": ["Our DFT code, r²SCAN+U single point (12 atoms, 128 k-points, spin-polarised): 20 s on 4 vCPUs (AMD EPYC).", "Our DFT code, r²SCAN+U single point, 27 runs (spin-polarised): from 19 s (12 atoms, 128 k-points) to 54 s (24 atoms, 64 k-points) on 16 vCPUs (AMD EPYC), summing to 17 min.", "Our DFT code, PBEsol+U single point, 5 runs (12 atoms, spin-polarised): from 7 s (32 k-points, light settings) to 16 s (245 k-points) on 4 vCPUs (AMD EPYC), summing to 50 s.", "Our DFT code, PBEsol+U search for the lowest filling of the orbitals, 2 runs (12 atoms, 16 k-points, spin-polarised, light settings): 5 to 14 s each on 4 vCPUs (AMD EPYC).", "Our DFT code, PBEsol+U relaxation (12 atoms, 75 k-points, spin-polarised, 6 steps): 18 s on 4 vCPUs (AMD EPYC).", "Our DFT code, PBEsol+U single point with band energies (12 atoms, 245 k-points, bands at 103 k-points, spin-polarised): 14 s on 16 vCPUs (AMD EPYC).", "Our DFT code, PBEsol+U single point with band energies (12 atoms, 245 k-points, bands at 33 k-points, spin-polarised): 25 s on 4 vCPUs (AMD EPYC).", "Our DFT code, PBEsol+U DFPT permittivity and Born charges with their ground state (12 atoms, 75 k-points, further k-points of its own for the field's response, spin-polarised): 40 s on 16 vCPUs (AMD EPYC).", "phonopy, phonon spectrum and thermal properties from given force constants (12 atoms): 4 s on 4 vCPUs (AMD EPYC).", "phonopy, phonon density of states from given force constants (12 atoms): 2 s on 4 vCPUs (AMD EPYC).", "Together these used 4.9 vCPU-hours."]}}